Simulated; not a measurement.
{"formula": "C17H11AuClN5Pt", "space_group": "Cmc2_1", "property": "Bader charges", "method": {"name": "r²SCAN+rVV10, with Bader's analysis of the density", "program": "our DFT code", "known_error": "In our tests on over 100 crystals, our DFT code's and VASP's mean charges of an element differed by 0.01 e in the median, and by about 0.3 e at most, in perchlorates, where our DFT code's match a calculation with all the electrons."}, "notes": ["Sites are numbered by element in the order of the structure's list, and are given only where an element's atoms differ by 0.05 e or more.", "A Bader charge is not an oxidation state: in a salt it's usually smaller, and in an alloy it also counts how the atoms share the space.", "Our own script averages the atoms' charges, and gives any maximum of the density on a bond between two like atoms of a non-metal or metalloid to those atoms.", "The values leave out spin–orbit coupling.", "The remaining notes are on the crystal's structure and ground state.", "With spin–orbit coupling a gap in r²SCAN+rVV10 is usually too narrow, so it needn't be nearer the real one than the gap without."], "caution": "The crystal's structure or ground state is in some doubt; see the notes after the results.", "values": {"mean_charges_e": {"Pt": 0.82, "Au": 0.5, "C": 0.27, "N": -1.34, "H": 0.12, "Cl": -0.56}, "charges_of_unlike_sites_e": {"C1": 0.51, "C2": -0.01, "C3": -0.02, "C4": 0.01, "C5": 0.48, "C6": 0.54, "C7": 0.81, "C8": 0.52, "C9": -0.01, "C10": 0.48, "C11": 0.81, "C12": 0.51, "C13": 0.0, "C14": -0.02, "C15": 0.03, "C16": 0.01, "C17": -0.01, "N1": -1.24, "N2": -1.25, "N3": -1.48, "N4": -1.25, "N5": -1.47, "H1": 0.1, "H2": 0.14, "H3": 0.11, "H4": 0.11, "H5": 0.13, "H6": 0.13, "H7": 0.15, "H8": 0.08, "H9": 0.12, "H10": 0.09, "H11": 0.11}, "mean_basin_volumes_Å3": {"Pt": 19.3, "Au": 26.3, "C": 11.3, "N": 13.8, "H": 6.3, "Cl": 32.7}}, "structure": {"cell": {"a": 6.308, "b": 13.207, "c": 19.86}, "sites": [["Pt", "4a", 0, 0.1423, 0.0012], ["Au", "4a", 0, 0.2971, 0.4756], ["C", "4a", 0, 0.003, 0.6197], ["C", "4a", 0, 0.0262, 0.6879], ["C", "4a", 0, 0.0517, 0.2347], ["C", "4a", 0, 0.1512, 0.212], ["C", "4a", 0, 0.1703, 0.1435], ["C", "4a", 0, 0.2082, 0.8549], ["C", "4a", 0, 0.2674, 0.6314], ["C", "4a", 0, 0.2719, 0.1146], ["C", "4a", 0, 0.28, 0.8039], ["C", "4a", 0, 0.3349, 0.9369], ["C", "4a", 0, 0.3507, 0.3227], ["C", "4a", 0, 0.3557, 0.009], ["C", "4a", 0, 0.3637, 0.1485], ["C", "4a", 0, 0.3818, 0.8208], ["C", "4a", 0, 0.4096, 0.8882], ["C", "4a", 0, 0.4494, 0.0408], ["C", "4a", 0, 0.4524, 0.1107], ["N", "4a", 0, 0.0926, 0.0976], ["N", "4a", 0, 0.2345, 0.9197], ["N", "4a", 0, 0.2734, 0.5727], ["N", "4a", 0, 0.2713, 0.0469], ["N", "4a", 0, 0.3258, 0.3792], ["H", "4a", 0, 0.0363, 0.2884], ["H", "4a", 0, 0.0613, 0.5813], ["H", "4a", 0, 0.1053, 0.7022], ["H", "4a", 0, 0.1277, 0.8452], ["H", "4a", 0, 0.2141, 0.2471], ["H", "4a", 0, 0.2569, 0.7515], ["H", "4a", 0, 0.3658, 0.2032], ["H", "4a", 0, 0.4399, 0.7823], ["H", "4a", 0, 0.4884, 0.9026], ["H", "4a", 0, 0.4745, 0.6357], ["H", "4a", 0, 0.4813, 0.5115], ["Cl", "4a", 0, 0.0125, 0.447]], "relaxed_in": "r²SCAN+rVV10", "starting_structure": "a measured one from the Crystallography Open Database"}, "ground_state": {"method": "r²SCAN+rVV10", "program": "our DFT code", "energy_above_hull_meV_per_atom": 295, "magnetic_order": "none"}, "notes_on_the_results": {"notes": ["The remaining notes are on the crystal's structure and ground state.", "The ground state's band edges weren't searched for again with spin–orbit coupling, so its gap with that may be too wide.", "In our tests on crystals of molecules, so narrow a gap in r²SCAN+rVV10 was typically 25 to 40% narrower than HSE06's."]}, "run_times": {"this_property": ["Our DFT code, r²SCAN+rVV10 single point with Bader charges (72 atoms, 48 k-points): 75 s on 16 vCPUs (Intel Xeon)."]}}